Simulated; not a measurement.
{"formula": "CsTlMoCl6", "space_group": "P312", "property": "relaxed structure and formation energy", "method": {"name": "r²SCAN+U+rVV10 (U = 2.7 eV on Mo)", "program": "our DFT code", "known_error": "On oxides and halides with a U in our tests, it missed measured formation enthalpies by 0.03 eV per atom and volumes by 2% on average. Its competing phases and elements may have used any of our builds. Put on one zero, their energies agreed within 0.13 meV per atom in nine of ten, but about one magnetic run in fifty ended in another state."}, "notes": ["A learned potential took the relaxation's first steps, and DFT finished it. No distortion of lower symmetry was looked for, except any that an order of spins or orbitals brings, so the crystal may be unstable against one.", "The values with spin–orbit coupling rest on a further run, with no atom moved and the spins started along c. All the others leave it out. In our tests on six compounds, our DFT code and VASP differed by 0.01 eV per atom on average in the coupling's effect on the formation energy.", "The hull is built from a list of measured and predicted phases of these elements, in the same method. Most of those were relaxed by a learned potential and then loosely by DFT, which in a few left the potential's cell as it was.", "The energies of the metals with a U, and of O₂, F₂ and Cl₂, each have a shift that is fitted to measured formation enthalpies.", "The formation energy is relative to bcc Cs, hcp Tl, Mo's fitted energy and Cl₂'s fitted energy.", "Our list of phases has no other structure of this formula, so none was compared.", "Its gap is called direct or indirect in the zone of the magnetic cell, which is twice as large as the crystal's primitive cell and folds its bands.", "r²SCAN+U+rVV10 can choose the wrong magnetic order, or give one to a crystal that really has none."], "caution": "Some of these results are doubtful; see the notes after them.", "structure": {"cell": {"a": 7.532, "c": 6.469}, "sites": [["Cs", "1a", 0, 0, 0], ["Tl", "1d", "1/3", "2/3", 0.5], ["Mo", "1f", "2/3", "1/3", 0.5], ["Cl", "6l", 0.4109, 0.0708, 0.7163]], "relaxed_in": "r²SCAN+U+rVV10 (U = 2.7 eV on Mo)", "before_relaxation": {"source": "a calculated one from the Alexandria database", "space_group": "P312", "cell": {"a": 7.512, "c": 7.002}, "sites": [["Cs", "1a", 0, 0, 0], ["Tl", "1d", "1/3", "2/3", 0.5], ["Mo", "1f", "2/3", "1/3", 0.5], ["Cl", "6l", 0.4068, 0.0701, 0.6984]]}}, "values": {"formation_energy_eV_per_atom": -1.36, "energy_above_hull_meV_per_atom": 115, "band_gap_eV": 0.75, "gap_is_direct": true, "least_direct_gap_eV": 0.75, "density_g_per_cm3": 3.37, "volume_Å3_per_atom": 35.31, "magnetic_order": "antiferromagnetic", "kind_of_order_is_decided_in_this_method": false, "net_moment_μB_per_formula_unit": 0.0, "formation_energy_with_spin_orbit_eV_per_atom": -1.34, "band_gap_with_spin_orbit_eV": 0.71, "dimensions_of_bonding": 3, "is_polar": false, "nearest_neighbours_Å": {"Mo–Cl": 2.4, "Tl–Cl": 3.13, "Cs–Cl": 3.4}, "neighbours": {"Cs": "6 Cl at 3.40 Å [CsCl₆ octahedron, angles 76 to 99°]", "Tl": "6 Cl at 3.13 Å", "Mo": "6 Cl at 2.40 Å [MoCl₆ octahedron]", "Cl": "1 Mo at 2.40 Å, 1 Tl at 3.13 Å and 1 Cs at 3.40 Å"}, "lowest_mixture_of_other_formulas": [{"formula": "Cs2MoCl6", "space_group": "Fm-3m", "share_of_atoms": 0.5, "formation_energy_eV_per_atom": -1.755, "structure_is_from": "the Materials Project"}, {"formula": "Tl2MoCl6", "space_group": "I4/mmm", "share_of_atoms": 0.5, "formation_energy_eV_per_atom": -1.194, "structure_is_from": "OQMD"}], "energy_above_that_mixture_meV_per_atom": 115}, "notes_on_the_results": {"notes": ["Through its 6 Cl, Tl shares edges with 3 Mo. Through its 6 Cl, Mo shares edges with 3 Tl. That count leaves out Cs.", "The magnetic order is undecided, since the lowest states are too close to rank with confidence.", "The gap depends on the order: in r²SCAN+U+rVV10 and on the same k-points, another state, with a net moment of 2.0 μB per formula unit, has a gap that is 0.14 eV narrower.", "Occupations of the d shells' natural orbitals, out of 1 for each spin, with U = 2.7 eV on Mo: Mo, majority 0.98 × 2, 0.42 × 2, 0.35 and minority 0.37 × 2, 0.19, 0.15 × 2.", "The electrons with a U may settle in several states, and this is the lowest that a search found in this cell.", "The gap in r²SCAN+U+rVV10 may be too narrow, but a U on Mo or W can also open a gap in a crystal that is really a metal."]}, "run_times": {"relaxation_and_ground_state": ["The learned potential PET-MAD, first guess at the structure, which DFT may not use (9 atoms): 10 s on 4 vCPUs (AMD EPYC).", "Our DFT code, r²SCAN+U+rVV10 single point, 9 runs (spin-polarised): from 19 s (9 atoms, 96 k-points, light settings) to 31 s (9 atoms, 128 k-points, light settings) on 4 vCPUs (Intel Xeon), summing to 3.7 min.", "Our DFT code, r²SCAN+U+rVV10 single point, 8 runs (spin-polarised): from 9 s (9 atoms, 192 k-points) to 73 s (36 atoms, 32 k-points, light settings) on 16 vCPUs, summing to 2.8 min.", "Our DFT code, r²SCAN+U+rVV10 search for the lowest filling of the orbitals, 2 runs (spin-polarised, light settings): 34 s (18 atoms, 2×2×2 k-mesh) and 2.2 min (9 atoms, 12 k-points) on 4 vCPUs (Intel Xeon).", "Our DFT code, r²SCAN+U+rVV10 relaxation, 5 runs (spin-polarised): from 15 s (9 atoms, 150 k-points, 2 steps) to 37 s (18 atoms, 32 k-points, 8 steps) on 16 vCPUs (Intel Xeon), summing to 1.9 min.", "Our DFT code, r²SCAN+U+rVV10 single point (9 atoms, 80 k-points, light settings): 28 s on 4 vCPUs (Intel Xeon).", "Our DFT code, r²SCAN+U+rVV10 single point with band energies, 4 runs (18 atoms, spin-polarised): from 16 s (32 k-points, bands at 8 k-points) to 58 s (75 k-points, bands at 52 k-points) on 16 vCPUs, summing to 2.2 min.", "Our DFT code, r²SCAN+U+rVV10+SOC single point with band energies (18 atoms, 32 k-points, bands at 8 k-points): 36 s on 16 vCPUs (Intel Xeon).", "Together these used 2.5 vCPU-hours."]}}